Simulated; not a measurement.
{"formula": "K2BaUI8", "space_group": "P2/m", "property": "magnetic ground state among collinear orders", "method": {"name": "r²SCAN+U (U = 1 eV on uranium)", "program": "dft", "known_error": "On oxides and halides of Ce and uranium we have tested it on only two measured magnets, which are too few to give its error."}, "notes": ["The moments are spins alone, and a site's is that within a sphere whose radius is about 0.4 of its atom's shortest bond.", "A label such as I3 counts that element's sites, in the structure's order.", "The values with spin–orbit coupling rest on a further run, with no atom moved and the spins started along c. All the others leave it out. A small change in an actinide's spin doesn't show that the coupling matters little.", "The moments on uranium are the spins alone, without the orbital moment, which opposes the spin and is usually as large or larger. The real moments on uranium, and their order, may be quite different, or they may vanish.", "In our tests on UO₂, CeO₂ and CeF₃, the gap in r²SCAN+U was about 1 to 3 eV too narrow (against the measured gaps in Chen and Kaltsoyannis, J. Phys. Chem. C 126, 11426, 2022; Lukens et al., Chemical Science, 2023; and Itoh et al., Journal of Luminescence, 2009)."], "caution": "Some of these results are doubtful; see the notes after them.", "structure": {"cell": {"a": 7.432, "b": 10.066, "c": 8.285, "beta": 91.02}, "sites": [["K", "2i", 0, 0.2536, 0], ["Ba", "1g", 0.5, 0, 0.5], ["U", "1h", 0.5, 0.5, 0.5], ["I", "2m", 0.2337, 0, 0.1743], ["I", "2n", 0.2775, 0.5, 0.1902], ["I", "4o", 0.2606, 0.2851, 0.6358]], "relaxed_in": "r²SCAN+U (U = 1 eV on uranium)", "starting_structure": "a calculated one from the Alexandria database"}, "values": {"magnetic_order": "ferromagnetic", "kind_of_order_is_decided_in_this_method": false, "net_moment_μB_per_formula_unit": 2.0, "magnetisation_T": 0.038, "site_moments_μB": {"U": 2.05, "I3": -0.03}, "with_spin_orbit": {"sizes_of_spin_moments_μB": {"U": 1.93}, "net_spin_moment_μB_per_formula_unit": 1.9}, "without_it_on_the_same_k_points": {"sizes_of_spin_moments_μB": {"U": 2.05}, "net_spin_moment_μB_per_formula_unit": 2.0}, "list_of_orders": [{"order": "spins opposed in all of the U–U pairs at 7.43 Å, none at 8.29 Å and none at 10.07 Å", "energy_meV_per_magnetic_atom": -0.1}, {"order": "spins opposed in all of the U–U pairs at 7.43 Å, none at 8.29 Å and all at 10.07 Å", "energy_meV_per_magnetic_atom": -0.1}, {"order": "spins opposed in all of the U–U pairs at 7.43 Å, all at 8.29 Å and all at 10.07 Å", "energy_meV_per_magnetic_atom": -0.1}, {"order": "spins opposed in all of the U–U pairs at 7.43 Å, all at 8.29 Å and none at 10.07 Å", "energy_meV_per_magnetic_atom": -0.1}, {"order": "parallel spins", "energy_meV_per_magnetic_atom": 0}]}, "ground_state": {"method": "r²SCAN+U", "program": "dft", "energy_above_hull_meV_per_atom": 76}, "notes_on_the_results": {"notes": ["By their coarse meshes of k-points, the list's energies can be several meV off.", "The magnetic order is undecided, since the lowest states are too close to rank with confidence. One of them has opposed spins and no net moment, and the values are for another. The spins lie 7.4 Å or more apart and hardly couple, so they would be paramagnetic at all but the lowest temperatures.", "No state is clearly lower than this one, of those found from nine collinear starts. The list's distances and energies, per U, are from rougher runs with fewer k-points, on the structure relaxed from parallel spins. With the full k-points, and relaxed only where that promised a gain, the best other state lies 0.1 meV per U lower. That is so slight that parallel spins are shown by convention. The list leaves out further states, from 0.0 up.", "The electrons with a U may settle in several states, and this is the lowest that a search found in this cell."]}}